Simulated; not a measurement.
{"formula": "La2PtAu", "space_group": "P2_1/m", "property": "relaxed structure and formation energy", "method": {"name": "r²SCAN", "program": "dft", "known_error": "On alloys and other crystals with few anions or none in our tests, it missed measured formation enthalpies by 0.05 eV per atom and volumes by 1.5% on average. Its competing phases and elements may have used any of our builds. Put on one zero, their energies agreed within 0.13 meV per atom in nine of ten, but about one magnetic run in fifty ended in another state."}, "notes": ["A learned potential took the relaxation's first steps, and DFT finished it. No distortion of lower symmetry was looked for, except any that an order of spins or orbitals brings, so the crystal may be unstable against one.", "The values with spin–orbit coupling rest on a further run, with no atom moved. All the others leave it out.", "The hull is built from a list of measured and predicted phases of these elements, in the same method. Most of those were relaxed by a learned potential and then loosely by DFT, which in a few left the potential's cell as it was.", "In our tests the cohesive energies of 22 transition metals missed by 0.4 eV per atom on average, and a compound carries its elements' errors in proportion.", "The states at the Fermi level are averaged over about 0.1 eV.", "A label such as La1 counts that element's sites, in the structure's order.", "The formation energy is relative to double hcp La, fcc Pt and fcc Au."], "structure": {"cell": {"a": 6.126, "b": 4.605, "c": 8.003, "beta": 109.94}, "sites": [["La", "2e", 0.2246, 0.25, 0.4395], ["La", "2e", 0.2336, 0.25, 0.9251], ["Pt", "2e", 0.6877, 0.25, 0.2947], ["Au", "2e", 0.6797, 0.25, 0.7936]], "relaxed_in": "r²SCAN", "before_relaxation": {"source": "a calculated one from the Open Quantum Materials Database", "space_group": "P2_1/m", "cell": {"a": 6.104, "b": 4.638, "c": 7.984, "beta": 110.33}, "sites": [["La", "2e", 0.2226, 0.25, 0.4383], ["La", "2e", 0.2338, 0.25, 0.925], ["Pt", "2e", 0.6873, 0.25, 0.2948], ["Au", "2e", 0.6806, 0.25, 0.7936]]}}, "values": {"formation_energy_eV_per_atom": -1.089, "energy_above_hull_meV_per_atom": 0, "cohesive_energy_eV_per_atom": 5.33, "band_gap_eV": 0.0, "states_at_fermi_level_per_eV_per_atom": 0.76, "unenhanced_sommerfeld_coefficient_mJ_per_K2_per_mol_of_atoms": 1.79, "density_g_per_cm3": 10.48, "volume_Å3_per_atom": 26.53, "magnetic_order": "none", "formation_energy_with_spin_orbit_eV_per_atom": -1.085, "band_gap_with_spin_orbit_eV": 0.0, "states_at_fermi_level_with_spin_orbit_per_eV_per_atom": 0.74, "dimensions_of_bonding": 3, "is_polar": false, "nearest_neighbours_Å": {"La–Pt": 3.03, "Pt–Au": 3.13}, "neighbours": {"La1": "4 Pt (2 at 3.06, 1 at 3.09 and 1 at 3.41 Å), 3 Au (2 at 3.14 and 1 at 3.23 Å) and 7 La at 3.87 to 4.01 Å", "La2": "3 Pt (2 at 3.03 and 1 at 3.30 Å), 4 Au (2 at 3.14, 1 at 3.19 and 1 at 3.25 Å) and 5 La (2 at 3.84, 1 at 3.87 and 2 at 4.01 Å)", "Pt": "7 La at 3.03 to 3.41 Å and 2 Au at 3.13 Å", "Au": "2 Pt at 3.13 Å and 7 La at 3.14 to 3.25 Å"}, "lowest_mixture_of_other_formulas": [{"formula": "LaAu", "space_group": "Cmcm", "share_of_atoms": 0.5, "formation_energy_eV_per_atom": -0.9, "structure_is_from": "the Materials Project"}, {"formula": "LaPt", "space_group": "Cmcm", "share_of_atoms": 0.5, "formation_energy_eV_per_atom": -1.273, "structure_is_from": "the Materials Project"}], "energy_above_that_mixture_meV_per_atom": -2}, "notes_on_the_results": {"notes": ["Another structure of this formula, one from our own calculations in space group Pmma, is level with the crystal, and has nearly the same volume.", "No lower state came from starting with parallel or opposed spins."]}, "run_times": {"relaxation_and_ground_state": ["The learned potential PET-MAD, first guess at the structure, which DFT may not use (8 atoms): 10 s on 4 vCPUs (AMD EPYC).", "r²SCAN single point, 8 runs (8 atoms): from 16 s (168 k-points, light settings) to 53 s (168 k-points, spin-polarised, light settings) on 4 vCPUs (Intel Xeon), summing to 4.3 min.", "r²SCAN single point, 3 runs: from 10 s (8 atoms, 420 k-points) to 17 s (16 atoms, 84 k-points, spin-polarised, light settings) on 16 vCPUs (AMD EPYC), summing to 42 s.", "r²SCAN relaxation, 2 runs (8 atoms): 20 s (420 k-points, 5 steps) and 25 s (200 k-points, 6 steps) on 16 vCPUs.", "r²SCAN single point with band energies (8 atoms, 200 k-points, bands at 311 k-points): 13 s on 16 vCPUs (AMD EPYC).", "r²SCAN single point with density of states (8 atoms, 96 k-points, 768-point k-mesh for the density of states): 9 s on 16 vCPUs (AMD EPYC).", "r²SCAN+SOC single point with density of states (8 atoms, 96 k-points, 768-point k-mesh for the density of states): 37 s on 16 vCPUs (AMD EPYC).", "Together these used 57 vCPU-minutes."]}}